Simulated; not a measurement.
{"material": "amorphous Si₃N₄", "defect": "Pd in place of Si", "method": "These results are calculated by density functional theory, in the hybrid HSE06 unless a key names another functional. The film is modelled by 6 periodic cells, with no surface, which were chosen from 32 for a low energy, a wide gap and few dangling bonds. First learned NEP potentials quenched them from the melt at about 20 K/ps and a chosen density, with springs against gas molecules, and the learned PET-MAD-S 1.6 annealed those. r²SCAN then aged each by keeping whichever of over 100 local disturbances lowered it, and r²SCAN+rVV10 relaxed it to zero stress. Plain r²SCAN then relaxed its atoms once more. Each site is a random Si atom of a cell. The film only relaxes about the defect, and isn't melted or annealed with it, so an impurity that was there during growth may be bonded otherwise. Our plane-wave PAW DFT code relaxed each charge at fixed volume and spin, first in r²SCAN (500 eV) from distorted starts and from the neighbouring charges' structures, and then in HSE06 (450 eV) from the best of those, at Γ. Spin–orbit coupling and zero-point motion are left out. Charged cells have Kumagai and Oba's correction, and vertical levels that of Gake et al., both in our own code, with the film's dielectric constants from perturbation theory in r²SCAN, at Γ in one to three of its cells.", "known_error": "In our tests, mostly on vacancies, H and main-group guests in oxides and nitrides, a site's thermodynamic level in HSE06 moved by 0.05 eV in VASP at the same structures (root mean square), by 0.2 in a cell four times as large, and by 0.2 with 60% more starts, which moved a mean of six sites by 0.1. Most hardly moved, and a few by 1 eV or more. Those starts moved HSE06's vertical levels by 0.4 eV, and formation energies in both HSE06 and r²SCAN by 0.2, apart from two sites in Si₃N₄. Where we compared them, HSE06's gaps of such cells lay from about 1.5 eV under measured ones (SiO₂ and AlN) to about 1 over (Nb₂O₅), so whether a level near an edge is in a real film's gap isn't settled.", "check_against_measurements": "We found no measured level of an identified defect in an amorphous nitride. In HSE06, eleven vertical levels in amorphous oxides were 0.9 eV from measured absorption, photoemission and detrapping energies (root mean square), which misses our bar of 0.6, though an absorption also has the attraction that these leave out. The error in a change was 1.2 eV, against 2.1 for predicting none. HSE06's thermodynamic levels in two silicate glasses failed against redox potentials in melts: under 80% of pairs were in order, and changes were worse than predicting none. A melt compensates each charge and these cells don't, and the errors follow the defect's charge, by about 1 eV for each unit.", "definitions": "A level is the Fermi level at which two relaxed charges are equal in energy, whatever barrier lies between them. A vertical level keeps the atoms of its first charge, and has no attraction between electron and hole. Each method's edges are its own highest filled and lowest empty levels of the same cell with nothing added. They can be tail states, and they and the film's own traps can lie on the miscoordinated atoms that a fast quench leaves. U is the level at which a charge gains an electron less that at which it loses one. It is given only at sites where every carrier is on or beside the defect, and the spin on the Pd changes in both steps with no bond between anions made or broken, so its mean needn't be the difference of the mean levels. A carrier counts as spread if under about half of it lies in a sphere of 15 atoms' volume. So small a cell can't hold a shallow, hydrogen-like state. A state with no unpaired electron is spin-restricted. Each method has its own state of each charge, which is the lowest that it found, except that one with a spread carrier has to be 0.7 eV lower to count, and one with a carrier trapped elsewhere 0.5 eV. Charges that weren't tried can be lower, as the film itself can trap further carriers. A bond is any contact within 0.45 Å of the covalent radii's sum that no third atom bridges at over 80°. Formation energies have the Fermi level at the method's own valence edge, and exchange atoms with fcc Pd and Si. They leave out what the glass itself gained, where undoing the defect shows a gain. If the Pd held all the change, its formal valence would be the charge plus 4. An atom's spin or share is that in its Voronoi cell.", "charges_tried": ["+1", "0", "−1", "−2", "−3"], "charges_left_out_as_too_large_for_the_cell": ["−4"], "site": "6 of 6", "place_angstrom": [5.62, 3.99, 7.84], "bonds_of_the_Si_that_was_there_in_r2scan": "N at 1.70, N at 1.72, N at 1.74, N at 1.75 Å", "the_host_cells_atoms_by_number_of_bonds_in_r2scan": {"N": {"2": 1, "3": 60, "4": 3}, "Si": {"4": 46, "5": 2}}, "structure_before_relaxing_made_from_the_r2scan_host": {"lattice_angstrom": [[10.866, -0.088, 0.295], [-0.088, 10.494, 0.04], [0.295, 0.04, 10.724]], "positions_angstrom": {"N1": [0.56, 8.47, 8.02], "N2": [6.77, 1.31, 4.65], "N3": [5.46, 4.02, 6.15], "N4": [11.08, 0.32, 6.67], "N5": [6.6, 5.44, 7.87], "N6": [0.58, 2.93, 6.94], "N7": [1.44, 10.17, 0.39], "N8": [7.88, 6.0, 10.3], "N9": [8.5, 2.17, 2.71], "N10": [9.16, 0.1, 4.57], "N11": [7.4, 5.54, 5.11], "N12": [8.8, 4.0, 6.97], "N13": [10.14, 1.67, 0.5], "N14": [2.56, 9.46, 6.2], "N15": [0.53, 8.18, 5.36], "N16": [10.78, 8.97, 2.85], "N17": [2.85, 3.93, 5.92], "N18": [7.27, 5.29, 2.46], "N19": [3.77, 9.6, 8.88], "N20": [6.74, 8.08, 8.52], "N21": [9.9, 2.83, 4.82], "N22": [2.49, 5.02, 10.79], "N23": [3.82, 8.86, 0.98], "N24": [2.73, 0.16, 2.77], "N25": [8.17, 10.1, 2.03], "N26": [4.64, 6.51, 2.17], "N27": [5.17, 9.72, 3.69], "N28": [9.37, 2.07, 8.68], "N29": [5.74, 4.02, 1.01], "N30": [5.74, 1.39, 2.04], "N31": [5.2, 10.49, 7.02], "N32": [3.22, 2.82, 1.86], "N33": [2.08, 2.42, 10.16], "N34": [2.97, 1.57, 7.5], "N35": [4.16, 4.04, 8.75], "N36": [0.48, 3.46, 2.01], "N37": [10.99, 0.88, 2.86], "N38": [0.36, 0.39, 8.91], "N39": [8.87, 3.8, 0.54], "N40": [10.94, 6.4, 10.22], "N41": [3.0, 8.14, 3.52], "N42": [2.31, 6.0, 8.01], "N43": [2.71, 6.46, 5.18], "N44": [4.73, 4.79, 3.91], "N45": [5.19, 7.09, 4.96], "N46": [8.89, 6.88, 6.83], "N47": [2.33, 7.55, 10.11], "N48": [9.02, 7.32, 1.6], "N49": [9.65, 6.61, 4.09], "N50": [7.03, 9.1, 5.88], "N51": [7.68, 1.71, 10.8], "N52": [6.64, 2.66, 8.36], "N53": [9.05, 9.47, 7.54], "N54": [0.88, 6.53, 1.98], "N55": [0.31, 5.39, 5.89], "N56": [9.08, 8.6, 9.98], "N57": [6.46, 8.27, 0.68], "N58": [6.57, 10.36, 9.38], "N59": [4.82, 1.87, 10.21], "N60": [4.96, 6.52, 9.99], "N61": [7.26, 7.85, 3.43], "N62": [4.25, 1.96, 4.33], "N63": [1.7, 2.18, 4.42], "N64": [8.2, 1.24, 6.52], "Si65": [0.89, 9.34, 6.56], "Si66": [2.95, 9.13, 10.43], "Si67": [10.32, 6.74, 5.67], "Si68": [1.88, 3.47, 0.88], "Si69": [6.73, 0.32, 6.06], "Si70": [2.07, 5.41, 6.33], "Si71": [3.76, 9.37, 2.68], "Si72": [5.75, 5.49, 5.22], "Si73": [10.85, 1.45, 8.01], "Si74": [4.27, 3.53, 5.05], "Si75": [6.41, 1.53, 9.67], "Si76": [9.79, 2.87, 1.7], "Si77": [1.17, 6.35, 0.41], "Si78": [3.48, 2.45, 9.13], "Si79": [1.11, 10.22, 2.11], "Si80": [9.62, 10.22, 3.07], "Si81": [3.46, 5.54, 9.41], "Si82": [9.39, 6.96, 10.65], "Si83": [1.24, 7.14, 8.8], "Si84": [5.44, 9.52, 8.44], "Si85": [6.53, 6.42, 9.26], "Si86": [8.01, 6.3, 3.68], "Si87": [8.48, 1.75, 4.43], "Si88": [5.54, 5.07, 2.37], "Si89": [2.92, 1.78, 3.28], "Si90": [7.44, 4.7, 0.83], "Si91": [7.69, 8.43, 1.91], "Si92": [6.12, 8.46, 4.52], "Si93": [4.84, 7.47, 0.77], "Si94": [11.19, 2.34, 3.77], "Si95": [7.95, 5.44, 6.74], "Si96": [9.18, 2.37, 10.31], "Si97": [10.43, 7.3, 2.68], "Si98": [4.79, 2.54, 1.08], "Si99": [10.35, 3.78, 6.24], "Si100": [3.87, 6.66, 3.83], "Si101": [8.17, 2.56, 7.61], "Si102": [7.41, 8.99, 9.97], "Si103": [7.93, 8.29, 7.11], "Si104": [7.45, 1.14, 1.7], "Si105": [10.16, 9.35, 8.9], "Si106": [2.25, 8.09, 5.03], "Si107": [3.48, 10.44, 7.3], "Si108": [5.49, 0.96, 3.66], "Si109": [2.04, 2.47, 6.17], "Si110": [0.99, 1.05, 10.33], "Si111": [9.46, 0.06, 6.2], "Pd112": [5.62, 3.99, 7.84]}}, "gap_in_hse06_ev": 3.91, "gap_in_r2scan_ev": 3.02, "levels": [{"charges": "+1/0", "above_valence_edge_in_hse06_ev": 0.15, "below_conduction_edge_in_hse06_ev": 3.76, "above_valence_edge_in_r2scan_ev": -0.3, "notes_on_hse06": ["Here a carrier lies mainly on the film's atoms beyond the defect's first neighbours at charge +1, in a trap that the film has anyway or that the defect made."]}, {"charges": "0/−1", "above_valence_edge_in_hse06_ev": 0.23, "below_conduction_edge_in_hse06_ev": 3.69, "above_valence_edge_in_r2scan_ev": -0.11}, {"charges": "−1/−2", "above_valence_edge_in_hse06_ev": 1.15, "below_conduction_edge_in_hse06_ev": 2.76, "above_valence_edge_in_r2scan_ev": 0.75}, {"charges": "−2/−3", "above_valence_edge_in_hse06_ev": 3.3, "below_conduction_edge_in_hse06_ev": 0.61, "above_valence_edge_in_r2scan_ev": 2.73}], "vertical_levels": [{"from_charge": "0", "to_charge": "−1", "above_valence_edge_in_hse06_ev": 1.32, "below_conduction_edge_in_hse06_ev": 2.59}, {"from_charge": "−1", "to_charge": "−2", "above_valence_edge_in_hse06_ev": 2.0, "below_conduction_edge_in_hse06_ev": 1.91}, {"from_charge": "−2", "to_charge": "−1", "above_valence_edge_in_hse06_ev": 0.48, "below_conduction_edge_in_hse06_ev": 3.43}, {"from_charge": "−2", "to_charge": "−3", "above_valence_edge_in_hse06_ev": 4.23, "below_conduction_edge_in_hse06_ev": -0.31, "notes_on_hse06": ["Here it lies within the conduction band."]}, {"from_charge": "−3", "to_charge": "−2", "above_valence_edge_in_hse06_ev": 2.34, "below_conduction_edge_in_hse06_ev": 1.57}], "u_by_charge_in_hse06_ev": {"−1": 0.93, "−2": 2.15}, "states_in_hse06": [{"charge": "+1", "unpaired_electrons": 3, "carriers": "some trapped elsewhere in the film", "lowest_of_the_charges_tried_at_fermi_levels": "below 0.15 eV", "formation_energy_in_r2scan_ev": 8.41, "correction_included_in_hse06_ev": 0.5, "bonds_of_the_added_Pd": "N at 1.90, N at 1.96, N at 2.15, N at 2.24 Å", "atoms_with_most_spin": [{"atom": "N54", "spin": 0.77, "from_the_added_atom_angstrom": 7.2, "bonds": "Si at 1.67, Si at 1.69 Å"}, {"atom": "N35", "spin": 0.55, "from_the_added_atom_angstrom": 1.9, "bonds": "Si at 1.72, Si at 1.76, Pd at 1.90 Å"}, {"atom": "N43", "spin": 0.49, "from_the_added_atom_angstrom": 4.1, "bonds": "Si at 1.72, Si at 1.74, Si at 1.92 Å"}, {"atom": "N45", "spin": 0.37, "from_the_added_atom_angstrom": 4.2, "bonds": "Si at 1.77, Si at 1.79, Si at 1.82 Å"}], "other_minima": [{"uncorrected_energy_over_this_in_hse06_ev": 0.03, "unpaired_electrons": 1}, {"uncorrected_energy_over_this_in_hse06_ev": 0.07, "unpaired_electrons": 3}, {"uncorrected_energy_over_this_in_hse06_ev": 0.54, "unpaired_electrons": 3}], "unpaired_electrons_tried_in_either_method": [1, 3, 5], "starts": {"HSE06": 6, "r²SCAN": 20}, "largest_force_ev_per_angstrom": 0.018, "relaxed_positions_of_atoms_that_moved_over_0.15_angstrom": {"N3": [5.72, 3.93, 5.69], "N5": [6.61, 5.79, 7.46], "N11": [7.51, 5.68, 5.13], "N17": [3.14, 3.91, 6.14], "N26": [4.77, 6.59, 2.12], "N35": [3.87, 3.96, 9.0], "N43": [2.91, 6.49, 5.35], "N44": [4.31, 4.77, 3.58], "N46": [9.09, 6.97, 6.81], "N55": [0.46, 5.38, 5.82], "N63": [1.77, 2.32, 4.43], "Si70": [2.16, 5.39, 6.45], "Si72": [5.98, 5.63, 5.79], "Si74": [4.35, 3.59, 4.8], "Si78": [3.38, 2.32, 9.22], "Si85": [6.49, 6.41, 9.08], "Si95": [8.15, 5.54, 6.7], "Si100": [3.95, 6.51, 3.75], "Pd112": [4.94, 3.65, 7.46]}}, {"charge": "0", "unpaired_electrons": 0, "carriers": "on or beside the defect", "lowest_of_the_charges_tried_at_fermi_levels": "above 0.15 eV and below 0.23 eV", "formation_energy_in_r2scan_ev": 8.12, "bonds_of_the_added_Pd": "N at 1.80, N at 1.87, N at 1.97, N at 2.29 Å", "other_minima": [{"uncorrected_energy_over_this_in_hse06_ev": -0.36, "unpaired_electrons": 2, "carriers": "some trapped elsewhere in the film"}, {"uncorrected_energy_over_this_in_hse06_ev": 0.08, "unpaired_electrons": 2}, {"uncorrected_energy_over_this_in_hse06_ev": 0.47, "unpaired_electrons": 4, "carriers": "some trapped elsewhere in the film"}, {"uncorrected_energy_over_this_in_hse06_ev": 0.89, "unpaired_electrons": 4, "carriers": "some trapped elsewhere in the film"}], "unpaired_electrons_tried_in_either_method": [0, 2, 4], "starts": {"HSE06": 6, "r²SCAN": 24}, "largest_force_ev_per_angstrom": 0.027, "relaxed_positions_of_atoms_that_moved_over_0.15_angstrom": {"N3": [5.36, 4.22, 5.96], "N5": [6.59, 5.8, 7.48], "N35": [3.96, 4.0, 8.92], "N44": [4.46, 4.83, 3.7], "N46": [9.01, 6.96, 6.77], "N52": [6.76, 2.68, 8.52], "Si72": [5.92, 5.86, 5.77], "Si74": [4.16, 3.65, 4.85], "Si85": [6.5, 6.45, 9.11], "Si95": [8.12, 5.51, 6.67], "Pd112": [5.39, 3.86, 7.72]}}, {"charge": "−1", "unpaired_electrons": 1, "carriers": "on or beside the defect", "lowest_of_the_charges_tried_at_fermi_levels": "above 0.23 eV and below 1.15 eV", "formation_energy_in_r2scan_ev": 8.01, "correction_included_in_hse06_ev": 0.06, "bonds_of_the_added_Pd": "N at 1.90, N at 1.95, N at 2.18, N at 2.25 Å", "atoms_with_most_spin": [{"atom": "N35", "spin": 0.56, "from_the_added_atom_angstrom": 1.9, "bonds": "Si at 1.72, Si at 1.79, Pd at 1.90 Å"}, {"atom": "Pd112", "spin": 0.24}], "other_minima": [{"uncorrected_energy_over_this_in_hse06_ev": 0.85, "unpaired_electrons": 3}], "unpaired_electrons_tried_in_either_method": [1, 3], "starts": {"HSE06": 2, "r²SCAN": 24}, "largest_force_ev_per_angstrom": 0.023, "relaxed_positions_of_atoms_that_moved_over_0.15_angstrom": {"N3": [5.7, 3.98, 5.69], "N5": [6.61, 5.79, 7.46], "N11": [7.55, 5.65, 5.12], "N17": [3.12, 3.91, 6.13], "N26": [4.77, 6.62, 2.14], "N35": [3.84, 3.99, 8.99], "N43": [2.81, 6.45, 5.3], "N44": [4.31, 4.78, 3.59], "N46": [9.08, 6.96, 6.83], "Si72": [5.99, 5.68, 5.75], "Si74": [4.34, 3.61, 4.8], "Si78": [3.38, 2.34, 9.22], "Si81": [3.37, 5.63, 9.53], "Si85": [6.49, 6.42, 9.08], "Si95": [8.15, 5.53, 6.7], "Pd112": [4.92, 3.69, 7.46]}}, {"charge": "−2", "unpaired_electrons": 0, "carriers": "on or beside the defect", "lowest_of_the_charges_tried_at_fermi_levels": "above 1.15 eV and below 3.30 eV", "formation_energy_in_r2scan_ev": 8.76, "correction_included_in_hse06_ev": 0.49, "bonds_of_the_added_Pd": "N at 1.97, N at 1.99, N at 2.17, N at 2.24 Å", "other_minima": [{"uncorrected_energy_over_this_in_hse06_ev": 0.74, "unpaired_electrons": 2}], "unpaired_electrons_tried_in_either_method": [0, 2], "starts": {"HSE06": 2, "r²SCAN": 17}, "largest_force_ev_per_angstrom": 0.029, "relaxed_positions_of_atoms_that_moved_over_0.15_angstrom": {"N3": [5.75, 3.95, 5.65], "N5": [6.62, 5.79, 7.46], "N11": [7.57, 5.67, 5.13], "N17": [3.13, 3.91, 6.13], "N26": [4.77, 6.61, 2.13], "N35": [3.88, 3.95, 9.06], "N43": [2.8, 6.45, 5.29], "N44": [4.3, 4.78, 3.58], "N46": [9.09, 6.97, 6.84], "Si72": [6.0, 5.65, 5.74], "Si74": [4.36, 3.62, 4.81], "Si85": [6.47, 6.4, 9.07], "Si95": [8.15, 5.53, 6.71], "Pd112": [4.93, 3.62, 7.43]}}, {"charge": "−3", "unpaired_electrons": 1, "carriers": "on or beside the defect", "lowest_of_the_charges_tried_at_fermi_levels": "above 3.30 eV", "formation_energy_in_r2scan_ev": 11.49, "correction_included_in_hse06_ev": 1.35, "bonds_of_the_added_Pd": "N at 2.01, N at 2.08, N at 2.15 Å", "atoms_with_most_spin": [{"atom": "Pd112", "spin": 0.68}], "other_minima": [{"uncorrected_energy_over_this_in_hse06_ev": 0.06, "unpaired_electrons": 1}, {"uncorrected_energy_over_this_in_hse06_ev": 1.17, "unpaired_electrons": 3, "carriers": "some trapped elsewhere in the film"}], "unpaired_electrons_tried_in_either_method": [1, 3], "starts": {"HSE06": 3, "r²SCAN": 17}, "largest_force_ev_per_angstrom": 0.01, "relaxed_positions_of_atoms_that_moved_over_0.15_angstrom": {"N3": [5.7, 4.0, 5.62], "N5": [6.63, 5.81, 7.46], "N11": [7.57, 5.68, 5.14], "N26": [4.78, 6.63, 2.13], "N34": [2.84, 1.48, 7.49], "N35": [3.91, 4.01, 9.1], "N44": [4.25, 4.79, 3.55], "N46": [9.09, 6.97, 6.84], "N52": [6.82, 2.68, 8.52], "Si72": [5.99, 5.64, 5.75], "Si74": [4.3, 3.66, 4.83], "Si85": [6.46, 6.4, 9.08], "Si95": [8.15, 5.53, 6.72], "Pd112": [5.09, 3.52, 7.54]}}]}